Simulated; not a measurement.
{"formula": "BP", "crystal": "BP", "space_group": "F-43m", "property": "how much a point defect lowers the lattice thermal conductivity", "of": {"defect": "O on P's site", "site": "4c (0.25, 0.25, 0.25)", "charge": -1, "unpaired_electrons": 0, "guest's_distance_from_that_site_in_r²SCAN_Å": 0.59, "masses_amu": {"O": 16.0, "P": 31.0}, "1e20_per_cm3_as_percent_of_the_atoms": 0.12}, "series": ["Defects on P's site in BP, at a charge of −1, as scatterers of heat", "O on P's site in BP, at each charge, as a scatterer of heat", "O on P's site in different crystals, at a charge of −1, as a scatterer of heat"], "method": {"programs": "VASP 6.6.1 for the forces, phono3py 4.13 for three-phonon scattering and the Boltzmann equation, FourPhonon 1.3 for four-phonon scattering, and our own scripts for the sum over the three lowest branches, isotope scattering (by Tamura's formula), relaxations, force constants and T-matrix", "steps": ["The defect's spin and starting structure were taken from a separate search of ours in VASP, among several structures. By that search's energies in r²SCAN, set against HSE06's band edges, this is its stable charge for Fermi levels from 1.87 to 1.96 eV above the valence-band top, in a gap of 1.96 eV.", "It was relaxed in r²SCAN in supercells of 64 and 216 sites, and from r²SCAN's structure in HSE06 and in PBEsol in 64, each at that method's own lattice constants, in a uniform background charge. Since one k-point can distort a defect in the small supercell, r²SCAN relaxed it there with 4 symmetric ones, and the force that one alone then leaves was taken out of the other two methods' relaxations. Its distances and stretching constants are given for the large supercell in r²SCAN, and for the small one in the other two.", "In each of those, force constants were calculated for the guest and its first neighbours, and for any far-moved or spin-bearing atoms and their neighbours, by moves of ±0.02 Å, with symmetry used for equivalent atoms. In r²SCAN's small supercell that was done for the nearest 17 atoms, out to about the second neighbours, and every method takes the outer ones' part from there. HSE06 and PBEsol take the change from the small supercell to the large one from r²SCAN. Further out, to about 9 Å, the change in the force constants comes from the defect's strain and the pure crystal's third-order constants.", "Each phonon's rate of scattering is the T-matrix's, which holds to all orders for one defect in an endless crystal (after Mingo and others, 2010). It's averaged over the defect's orientations, multiplied by the concentration, and added to the phonon's other rates. A rate that is given for a frequency is a weighted mean over the phonons within about 12% of it, each scaled to it as the fourth power (or within about 20% and as the square, for the pure crystal's). So near a sharp resonance it can be far from the rate at that very frequency. Mass and bonds interfere, so their separate parts don't add up to the whole. A resonance here is a frequency at which one scattering channel's phase shift rises through an odd multiple of π/2, where that channel scatters as strongly as it can. It may be sharp or very broad, and is counted only if the shift goes on by at least 0.1π before it falls back. The shifts are found with the crystal's spectrum smoothed over about 0.2% of its highest frequency, so a resonance that needs a sharper feature of that spectrum, such as a flat band's edge, isn't counted. In 200 tests on coarser grids of frequencies and wavevectors, 96% gave the same result within 3%. In the others the lowest resonance moved by up to 60%, or was found on only one grid.", "The pure crystal was relaxed in each method, at 0 K and with no thermal expansion. HSE06's was relaxed in r²SCAN with the hybrid's change in the forces and stress added, as found in a supercell of 64 atoms.", "Its harmonic force constants come from moving each atom by ±0.02 Å, in r²SCAN in a supercell of 216 atoms. HSE06's and PBEsol's are those, plus the method's own difference from r²SCAN in 64 atoms. Each supercell has one k-point, away from Γ, and a cutoff of 420 eV. The dipoles' long-range part has VASP's Born charges in PBEsol, and the electronic permittivity in r²SCAN from our DFT code.", "Its third- and fourth-order constants were fitted to the forces in small, randomly shaken supercells, in r²SCAN and in PBEsol. HSE06 has no fit of its own. It takes r²SCAN's, with the third order multiplied by 1.04, the ratio of the two methods' cubic forces in one shaken supercell.", "The conductivity is the lattice's alone, with three-phonon, four-phonon and natural isotope scattering, and is a mean over directions unless one is named. Relaxation times were summed over a mesh of 29,791 wavevectors, except in the three lowest branches, which our own script summed over 6,000 distinct ones that crowd towards Γ. There the three- and four-phonon rates are interpolated, with the three-phonon ones near Γ calculated on meshes two and four times as fine. For longer waves than were calculated, both are taken to fall as the square of the frequency. What the full solution of the Boltzmann equation adds to the relaxation times' result was taken from a mesh of 9,261 wavevectors, and the tunnelling between branches was added."], "known_error": "This method missed our pass mark against measurements at 300 K. For 11 impurities that give few free carriers, r²SCAN's added thermal resistivity is typically off by a factor of 1.6, either way, where the mark was 1.5. The worst three are off by 2.5 to 3, and the conductivity itself typically by 22%. Of 21 pairs of their samples that differ clearly, 15 are in the right order. A twelfth impurity gave no result. It's much worse for dopants that give free carriers. For five in Si, 3C-SiC and GaN, the measured added resistivity is typically four times r²SCAN's, and can be far more, probably because the carriers' own scattering is left out. So these values aren't those of a crystal with that many free carriers. The change in the force constants is cut off beyond the nearest atoms, in every method alike. Against r²SCAN's own forces for a frozen sound wave, on ten dopants, that put the bonds' part of the scattering off by about 10% in the middle of the acoustic band, and by a typical factor of 1.5 (2.7 at worst) at the lowest frequencies tested, either way. Against published calculations of 12 defects, r²SCAN's added resistivity is within 40% for nine. For three shallow dopants it's about two to four times smaller than theirs, which we haven't explained."}, "results": {"r²SCAN": {"mean_conductivity_at_300_K_without_free_carriers_W_per_m_K": {"pure": 452, "1e17 per cm³": 449, "1e18 per cm³": 428, "1e19 per cm³": 322, "1e20 per cm³": 147, "1e21 per cm³": 52.8}, "defects_per_cm3_that_lower_it_by": {"a tenth": 2.2e+18, "half": 3.4e+19}, "with_1e20_defects_per_cm3": {"fall_at_300_K_percent": 67, "added_thermal_resistivity_at_300_K_m_K_per_kW": 4.6, "conductivity_at_300_K_with_part_of_the_scattering_W_per_m_K": {"the change of mass alone": 370, "the change of the bonds alone": 138}, "other_conductivities_W_per_m_K": {"at 200 K": {"pure": 903, "with_defects": 239}, "at 400 K": {"pure": 297, "with_defects": 113}, "at 600 K": {"pure": 177, "with_defects": 82.4}, "with boundaries that limit free paths to 20 nm, at 300 K": {"pure": 34.1, "with_defects": 24.9}, "with boundaries that limit free paths to 100 nm, at 300 K": {"pure": 105, "with_defects": 50.4}, "with boundaries that limit free paths to 1000 nm, at 300 K": {"pure": 272, "with_defects": 84.4}}, "below_which_half_of_the_heat_is_carried_by_relaxation_times_at_300_K": {"frequency_THz": {"pure": 5.7}, "free_path_nm": {"pure": 540}}, "mean_scattering_rates_of_phonons_at_300_K_per_ns": {"1.5 THz": {"by_the_defects": 0.18, "by_their_mass_alone": 0.0079, "by_their_bonds_alone": 0.18, "in_the_pure_crystal": 2.3}, "2 THz": {"by_the_defects": 0.62, "by_their_mass_alone": 0.025, "by_their_bonds_alone": 0.66, "in_the_pure_crystal": 4.8}, "3 THz": {"by_the_defects": 4.0, "by_their_mass_alone": 0.13, "by_their_bonds_alone": 5.4, "in_the_pure_crystal": 7.2}, "4 THz": {"by_the_defects": 19, "by_their_mass_alone": 0.42, "by_their_bonds_alone": 75, "in_the_pure_crystal": 6.8}, "6 THz": {"by_the_defects": 190, "by_their_mass_alone": 2.5, "by_their_bonds_alone": 130, "in_the_pure_crystal": 15}, "8 THz": {"by_the_defects": 120, "by_their_mass_alone": 12, "by_their_bonds_alone": 120, "in_the_pure_crystal": 36}}}, "lowest_resonance": {"frequency_THz": 5.8}, "the_guest's_neighbours": [{"to": "2 B", "distance_Å": 1.47, "stretching_constant_eV_per_Å2": 11.9}, {"to": "2 B", "distance_Å": 2.56, "stretching_constant_eV_per_Å2": -0.3}], "P's_neighbours_in_the_pure_crystal": [{"to": "4 B", "distance_Å": 1.96, "stretching_constant_eV_per_Å2": 9.3}], "principal_stiffnesses_against_moving_that_atom_alone_eV_per_Å2": {"O": [4.8, 9.1, 31.1], "P in the pure crystal": [23.3, 23.3, 23.3]}}, "HSE06": {"mean_conductivity_at_300_K_without_free_carriers_W_per_m_K": {"pure": 513, "1e17 per cm³": 509, "1e18 per cm³": 479, "1e19 per cm³": 343, "1e20 per cm³": 151, "1e21 per cm³": 53.6}, "defects_per_cm3_that_lower_it_by": {"a tenth": 1.6e+18, "half": 2.6e+19}, "with_1e20_defects_per_cm3": {"fall_at_300_K_percent": 71, "added_thermal_resistivity_at_300_K_m_K_per_kW": 4.7, "conductivity_at_300_K_with_part_of_the_scattering_W_per_m_K": {"the change of mass alone": 411, "the change of the bonds alone": 142}, "other_conductivities_W_per_m_K": {"at 200 K": {"pure": 1010, "with_defects": 242}, "at 400 K": {"pure": 339, "with_defects": 116}, "at 600 K": {"pure": 202, "with_defects": 84.6}, "with boundaries that limit free paths to 20 nm, at 300 K": {"pure": 35.3, "with_defects": 25.6}, "with boundaries that limit free paths to 100 nm, at 300 K": {"pure": 112, "with_defects": 51.8}, "with boundaries that limit free paths to 1000 nm, at 300 K": {"pure": 305, "with_defects": 84.1}}, "below_which_half_of_the_heat_is_carried_by_relaxation_times_at_300_K": {"frequency_THz": {"pure": 5.9}, "free_path_nm": {"pure": 550}}, "mean_scattering_rates_of_phonons_at_300_K_per_ns": {"1.5 THz": {"by_the_defects": 0.22, "by_their_mass_alone": 0.0077, "by_their_bonds_alone": 0.23, "in_the_pure_crystal": 2.2}, "2 THz": {"by_the_defects": 0.76, "by_their_mass_alone": 0.024, "by_their_bonds_alone": 0.84, "in_the_pure_crystal": 4.2}, "3 THz": {"by_the_defects": 5.1, "by_their_mass_alone": 0.13, "by_their_bonds_alone": 8.4, "in_the_pure_crystal": 6.2}, "4 THz": {"by_the_defects": 29, "by_their_mass_alone": 0.41, "by_their_bonds_alone": 210, "in_the_pure_crystal": 6.6}, "6 THz": {"by_the_defects": 170, "by_their_mass_alone": 2.5, "by_their_bonds_alone": 120, "in_the_pure_crystal": 12}, "8 THz": {"by_the_defects": 120, "by_their_mass_alone": 12, "by_their_bonds_alone": 120, "in_the_pure_crystal": 32}}}, "lowest_resonance": {"frequency_THz": 5.3}, "the_guest's_neighbours": [{"to": "2 B", "distance_Å": 1.47, "stretching_constant_eV_per_Å2": 12.7}, {"to": "2 B", "distance_Å": 2.52, "stretching_constant_eV_per_Å2": -0.5}], "P's_neighbours_in_the_pure_crystal": [{"to": "4 B", "distance_Å": 1.96, "stretching_constant_eV_per_Å2": 10.1}], "principal_stiffnesses_against_moving_that_atom_alone_eV_per_Å2": {"O": [4.4, 9.5, 33.7], "P in the pure crystal": [24.1, 24.1, 24.1]}}, "PBEsol": {"mean_conductivity_at_300_K_without_free_carriers_W_per_m_K": {"pure": 475, "1e17 per cm³": 471, "1e18 per cm³": 442, "1e19 per cm³": 315, "1e20 per cm³": 141, "1e21 per cm³": 50.4}, "defects_per_cm3_that_lower_it_by": {"a tenth": 1.5e+18, "half": 2.6e+19}, "with_1e20_defects_per_cm3": {"fall_at_300_K_percent": 70, "added_thermal_resistivity_at_300_K_m_K_per_kW": 5.0, "conductivity_at_300_K_with_part_of_the_scattering_W_per_m_K": {"the change of mass alone": 386, "the change of the bonds alone": 136}, "other_conductivities_W_per_m_K": {"at 200 K": {"pure": 938, "with_defects": 228}, "at 400 K": {"pure": 314, "with_defects": 108}, "at 600 K": {"pure": 187, "with_defects": 78.0}, "with boundaries that limit free paths to 20 nm, at 300 K": {"pure": 33.5, "with_defects": 24.6}, "with boundaries that limit free paths to 100 nm, at 300 K": {"pure": 104, "with_defects": 49.2}, "with boundaries that limit free paths to 1000 nm, at 300 K": {"pure": 280, "with_defects": 79.5}}, "below_which_half_of_the_heat_is_carried_by_relaxation_times_at_300_K": {"frequency_THz": {"pure": 5.5}, "free_path_nm": {"pure": 600}}, "mean_scattering_rates_of_phonons_at_300_K_per_ns": {"1.5 THz": {"by_the_defects": 0.26, "by_their_mass_alone": 0.0087, "by_their_bonds_alone": 0.27, "in_the_pure_crystal": 2.5}, "2 THz": {"by_the_defects": 0.9, "by_their_mass_alone": 0.028, "by_their_bonds_alone": 1.0, "in_the_pure_crystal": 4.5}, "3 THz": {"by_the_defects": 6.3, "by_their_mass_alone": 0.14, "by_their_bonds_alone": 11, "in_the_pure_crystal": 5.9}, "4 THz": {"by_the_defects": 39, "by_their_mass_alone": 0.47, "by_their_bonds_alone": 220, "in_the_pure_crystal": 6.4}, "6 THz": {"by_the_defects": 150, "by_their_mass_alone": 3.1, "by_their_bonds_alone": 110, "in_the_pure_crystal": 13}, "8 THz": {"by_the_defects": 110, "by_their_mass_alone": 14, "by_their_bonds_alone": 110, "in_the_pure_crystal": 41}}}, "lowest_resonance": {"frequency_THz": 5.2}, "the_guest's_neighbours": [{"to": "2 B", "distance_Å": 1.5, "stretching_constant_eV_per_Å2": 10.3}, {"to": "2 B", "distance_Å": 2.46, "stretching_constant_eV_per_Å2": -1.0}], "P's_neighbours_in_the_pure_crystal": [{"to": "4 B", "distance_Å": 1.96, "stretching_constant_eV_per_Å2": 9.5}], "principal_stiffnesses_against_moving_that_atom_alone_eV_per_Å2": {"O": [4.3, 8.0, 28.3], "P in the pure crystal": [22.4, 22.4, 22.4]}}}, "agreement": "At 300 K, 1e20 of these defects per cm³ lower the mean conductivity by 67% in r²SCAN, 71% in HSE06 and 70% in PBEsol. So the methods agree closely on the added resistivity, whose largest value is 1.09 times the smallest. Beside that of the P that it replaces, the guest's mean stiffness is 35% lower in r²SCAN, 34% lower in HSE06 and 39% lower in PBEsol. In every method the change of the bonds alone scatters more than that of mass. The lowest resonance is at 5.8 THz in r²SCAN, 5.3 THz in HSE06 and 5.2 THz in PBEsol.", "structure": {"host": {"cell_in_Å": {"r²SCAN": {"a": 4.532}, "HSE06": {"a": 4.516}, "PBEsol": {"a": 4.521}}, "sites_in_r²SCAN": [["B", "4a", 0.0, 0.0, 0.0], ["P", "4c", 0.25, 0.25, 0.25]], "starting_structure": "a measured one from the Crystallography Open Database"}, "the_guest's_place_in_r²SCAN_as_fractions_of_the_cell": [0.251, 0.251, 0.379], "nearby_atoms_in_r²SCAN_in_Å_from_the_guest_with_x_along_a_and_y_in_the_plane_of_a_and_b": [["O", 0.0, 0.0, 0.0], ["B", 0.95, -0.96, 0.59], ["B", -0.96, 0.95, 0.59], ["B", 1.24, 1.24, -1.87], ["B", -1.24, -1.24, -1.87], ["P", 2.25, 0.02, 1.71], ["P", -0.03, -2.26, 1.7], ["P", -2.26, -0.03, 1.7], ["P", 0.02, 2.25, 1.71], ["P", 2.16, -2.17, -0.58], ["P", -2.17, 2.16, -0.58], ["P", 2.25, 2.25, -0.59], ["P", -2.25, -2.25, -0.6], ["B", 1.15, 1.15, 2.85], ["B", -1.16, -1.16, 2.85]]}, "notes": {"on all the methods": ["These values are for this defect alone, spread at random, with no clusters or precipitates. The higher concentrations may be far more than the crystal can dissolve.", "A charged defect comes with free carriers or with other defects that balance its charge, and their own scattering is left out, as is any heat that carriers conduct. For a shallow dopant, the free carriers can scatter more than the dopant does.", "In r²SCAN the guest has moved 0.6 Å off the site of the P that it replaces, so it isn't a plain substitution.", "Spin–orbit coupling is left out.", "In r²SCAN, the added resistivity at 1e20 per cm³ changes by 0.27% without the finest mesh of wavevectors, by relaxation times, and by 4.5% if the second neighbours' own force constants come from the strain alone.", "In the small supercell, one k-point leaves a force of up to 0.18 eV/Å in r²SCAN on the structure that was relaxed with several. So the defect feels its periodic images strongly there, and the other methods' differences from r²SCAN are less sure.", "The pure crystal's own force constants and scattering rates were calculated once beforehand, in 77 core-hours, which the runs below leave out.", "VASP prints its BRMIX warning once in a charged cell's first, rough run, since that starts from neutral atoms' density. That one is harmless."], "on PBEsol": ["Left free, it lost some of the symmetry of r²SCAN's structure in the small supercell, but gained under 1 meV by that. The single k-point lacks that symmetry too and is the likely cause, so it was relaxed again with the symmetry held, and that is the structure used."]}, "run_times": ["r²SCAN relaxation in VASP (64 atoms): 320 s on 32 vCPUs (AMD EPYC).", "r²SCAN relaxation in VASP, 2 runs (64 to 216 atoms): 39 to 727 s each on 16 vCPUs (AMD EPYC, Intel Xeon).", "r²SCAN force constants in VASP, 4 runs (64 to 216 atoms): 855 to 1,151 s each on 16 vCPUs (AMD EPYC, Intel Xeon).", "the change in the force constants, and the supercell's stability, 4 runs: 1 to 2 s each on 4 vCPUs (AMD EPYC).", "the change in the force constants, matched between the supercells, 3 runs: 1 to 2 s each on 4 vCPUs (AMD EPYC, Intel Xeon).", "the T-matrix, and the Boltzmann equation in phono3py, 3 runs: 286 to 463 s each on 16 vCPUs (AMD EPYC, Intel Xeon).", "the scattering's phase shifts, for any resonances, 3 runs: 81 to 107 s each on 16 vCPUs (AMD EPYC, Intel Xeon).", "HSE06 relaxation in VASP (64 atoms): 260 s on 16 vCPUs (AMD EPYC).", "HSE06 force constants in VASP (64 atoms): 1,123 s on 16 vCPUs (Intel Xeon).", "PBEsol relaxation in VASP, 2 runs (64 atoms): 61 to 92 s each on 16 vCPUs (AMD EPYC).", "PBEsol force constants in VASP (64 atoms): 180 s on 16 vCPUs (AMD EPYC)."]}